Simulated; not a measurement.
{"formula": "Ba4As2ICl", "space_group": "P2/m", "property": "electric field gradients and quadrupole couplings", "method": {"name": "r²SCAN+rVV10", "program": "dft", "known_error": "In our tests on 74 crystals, 83 quadrupole couplings of various elements lay typically 10% from the measured ones, and within 25% four times in five, though small ones can be far off."}, "notes": ["The gradients are for atoms at rest. Vzz is the tensor's principal value of largest size. A coupling is the size of eQVzz/h, for the isotope's tabulated quadrupole moment Q (Stone, IAEA, INDC(NDS)-0833, 2021). A site's number counts its element's sites in the structure's order.", "Spin–orbit coupling is left out, which can move the gradients at and beside I. In our tests it moved some heavy elements' by next to nothing, and Bi's in Bi₂Se₃ by over half.", "The remaining notes are on the crystal's structure and ground state.", "The gap in r²SCAN+rVV10 is typically 20 to 30% too narrow, by our tests."], "structure": {"cell": {"a": 8.273, "b": 4.774, "c": 8.348, "beta": 109.3}, "sites": [["Ba", "2m", 0.2675, 0, 0.7858], ["Ba", "2n", 0.2454, 0.5, 0.2189], ["As", "1a", 0, 0, 0], ["As", "1e", 0.5, 0.5, 0], ["I", "1f", 0, 0.5, 0.5], ["Cl", "1g", 0.5, 0, 0.5]], "relaxed_in": "r²SCAN+rVV10", "starting_structure": "a calculated one from the Alexandria database"}, "values": {"sites": {"Ba1": {"Vzz_1e21_V_per_m2": 4.52, "asymmetry": 0.44, "isotope": "137Ba", "quadrupole_coupling_size_MHz": 25.8, "highest_NQR_line_MHz": 13.3}, "Ba2": {"Vzz_1e21_V_per_m2": 4.39, "asymmetry": 0.6, "isotope": "137Ba", "quadrupole_coupling_size_MHz": 25.0, "highest_NQR_line_MHz": 13.2}, "As1": {"Vzz_1e21_V_per_m2": 3.21, "asymmetry": 0.14, "isotope": "75As", "quadrupole_coupling_size_MHz": 24.2, "highest_NQR_line_MHz": 12.1}, "As2": {"Vzz_1e21_V_per_m2": 3.18, "asymmetry": 0.07, "isotope": "75As", "quadrupole_coupling_size_MHz": 23.9, "highest_NQR_line_MHz": 12.0}, "I": {"Vzz_1e21_V_per_m2": -4.25, "asymmetry": 0.32, "isotope": "127I", "quadrupole_coupling_size_MHz": 70.8, "highest_NQR_line_MHz": 20.8}, "Cl": {"Vzz_1e21_V_per_m2": -0.57, "asymmetry": 0.61, "Vzz_axis": "at 46° to its shortest bond (to Ba)", "isotope": "35Cl", "quadrupole_coupling_size_MHz": 1.12, "highest_NQR_line_MHz": 0.593}}}, "ground_state": {"method": "r²SCAN+rVV10", "program": "dft", "energy_above_hull_meV_per_atom": 20, "magnetic_order": "none"}, "notes_on_the_results": {"notes": ["By Löwdin's projections, Cl's p orbital along the axis of Vzz holds 1.84 electrons, and the two across it 1.85 each on average. These counts move charge from anions to cations, so they compare only between sites with like neighbours, and to about 0.03 electron. In our tests an imbalance of under 0.2 electron followed the gradient poorly."]}, "run_times": {"this_property": ["r²SCAN+rVV10 single point with electric field gradients (8 atoms, 120 k-points): 30 s on 4 vCPUs (Intel Xeon).", "r²SCAN+rVV10 single point (8 atoms, 120 k-points): 26 s on 4 vCPUs (Intel Xeon).", "Together these used 3.7 vCPU-minutes."]}}